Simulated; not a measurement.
{"formula": "Cs5BiMo4O16", "space_group": "C2/c", "property": "point defect", "of": {"defect": "Bi on Mo's site", "site": ["Mo", "8f", 0.2094, 0.3122, 0.6386]}, "method": {"name": "r²SCAN supercell at one k-point, searched from several starting structures in PBEsol, relaxed in VASP, given its energies by single points in our DFT code, corrected for its size, and set against HSE06's band edges", "program": "VASP 6.6.1 for the supercells' structures, with our DFT code for their energies, our DFT code for the band edges and the permittivity, and pydefect 0.10.1 for the correction", "known_error": "This sort of defect wasn't checked systematically, but donors' levels deeper than 0.1 eV were 0.4 eV from measured ones on average, and anion vacancies' 0.6 eV; formation energies were 0.5 eV off for Schottky and Frenkel pairs, nearly all in halides, and a like calculation of neutral oxygen vacancies was 0.8 eV off. All those tests but the oxygen vacancies' had VASP's energies for the supercells, and not our DFT code's. The cells weren't relaxed again in our DFT code, which would usually change the energies only slightly. A capture's relaxation and emission peak are more sensitive to that."}, "notes": ["The remaining notes are on the crystal's structure and ground state.", "With spin–orbit coupling a gap in r²SCAN is usually too narrow, so it needn't be nearer the real one than the gap without."], "caution": "Some of these results are doubtful; see the notes after them.", "values": {"host_band_gap_eV": 4.87, "stable_charges": null, "transition_levels": [{"charges": "+3/+2", "above_valence_band_eV": 0.99, "below_conduction_band_eV": 3.88}, {"charges": "+2/+1", "above_valence_band_eV": null, "below_conduction_band_eV": null}, {"charges": "+1/0", "above_valence_band_eV": null, "below_conduction_band_eV": null}, {"charges": "0/-1", "above_valence_band_eV": 1.84, "below_conduction_band_eV": 3.03}], "formation_energy_with_fermi_level_at_valence_band_top_eV": {"+3": 0.42, "+2": 1.42, "+1": null, "0": 3.69, "-1": 5.54}, "formation_energy_with_fermi_level_in_mid_gap_eV": 3.1, "growth_for_these_energies": {"favours_the_defect": "most", "chemical_potentials_from_elements_at_0_K_eV": {"Bi": -1.66, "Mo": -5.78}, "in_equilibrium_with": ["O₂ gas at 1000 K and 1 bar", "solid Cs₂MoO₄ from the Materials Project", "solid Bi₂MoO₆ from the Materials Project"]}, "opposite_growth": {"chemical_potentials_from_elements_at_0_K_eV": {"Bi": -0.25, "Mo": -1.54}, "in_equilibrium_with": ["solid Cs₂MoO₄ from the Materials Project", "solid MoO₂ from the Materials Project", "solid Cs₂Mo₂O₇"], "adds_to_formation_energy_eV": 2.82}, "unpaired_electrons": {"+3": 2, "+2": 1, "+1": 0, "0": 1, "-1": 0}, "capture_of_a_carrier": {"charge_before": 0, "captures": "electron", "zero_phonon_line_eV": 3.02, "relaxation_energy_eV": 2.04, "mean_phonon_energy_meV": null, "huang_rhys_factor": null, "classical_barrier_to_nonradiative_capture_eV": null, "emission_peak_if_radiative_eV": 0.99, "emission_width_at_300_K_eV": 0.89}}, "structure": {"cell": {"a": 8.393, "b": 25.449, "c": 10.475, "beta": 109.98}, "sites": [["Cs", "4e", 0, 0.0606, 0.25], ["Cs", "8f", 0.1106, 0.4405, 0.9434], ["Cs", "8f", 0.121, 0.1879, 0.948], ["Bi", "4e", 0, 0.3043, 0.25], ["Mo", "8f", 0.2094, 0.3122, 0.6386], ["Mo", "8f", 0.2247, 0.0725, 0.6468], ["O", "8f", 0.0027, 0.0753, 0.5799], ["O", "8f", 0.0268, 0.31, 0.4829], ["O", "8f", 0.1084, 0.1792, 0.4024], ["O", "8f", 0.1918, 0.363, 0.7453], ["O", "8f", 0.1893, 0.3658, 0.2648], ["O", "8f", 0.1996, 0.4388, 0.4862], ["O", "8f", 0.2119, 0.4809, 0.2419], ["O", "8f", 0.2284, 0.2511, 0.727]], "relaxed_in": "r²SCAN", "starting_structure": "a calculated one from the Materials Project"}, "ground_state": {"method": "r²SCAN", "program": "our DFT code", "energy_above_hull_meV_per_atom": 0, "magnetic_order": "none"}, "notes_on_the_results": {"notes": ["Charges from +3 to −1 were calculated, in a supercell of 104 atoms whose images lie 11.0 Å apart. There, at one mean-value k-point, away from Γ, VASP relaxed 22 defect structures with PBEsol, and then, with r²SCAN, the best at each charge that the defect held. A relaxation stops, often at its first step in the second functional, once it is predicted to gain under 4 meV more in the first or 8 meV in the second, and that gain is counted. One that runs out of steps may have up to 50 meV left. The size correction (after Kumagai and Oba) uses a static permittivity of 7.6 to 14.1 by axis. Of two sites it is on the one that is lowest at a charge of −1, by 0.49 eV in PBEsol. Its other charges were started only there, and on another site its levels may differ.", "Aligned by the mean electrostatic potential, HSE06's valence-band top lies 0.55 eV below r²SCAN's, and its conduction-band bottom 0.30 eV above r²SCAN's, whose gap is 4.03 eV with the supercell's settings. These values leave out spin–orbit coupling, which narrows the ground state's gap by 0.45 eV. Unless it is said below, a deep level stays put while those edges move, so its depth changes by that edge's shift.", "The formation energies and levels are from single points in our DFT code with r²SCAN, at the same k-point, on the structures that VASP relaxed: the perfect cell's and the defect's at charges of +3, +2, +1, 0 and −1. The elements' energies are our DFT code's too, as the chemical potentials are. The structures, the spins, the orbitals that decide which states count and the relaxation that follows a capture are VASP's. So are r²SCAN's own gap and band edges above, and the energy by which the perfect crystal traps a carrier, which therefore compares only roughly with the energies here.", "At a charge of −1, it has 4 O at 1.98 to 2.06 Å, where Mo had 4 O at 1.74 to 1.82 Å, and one O atom has moved 0.9 Å off its site. At a charge of 0, with one unpaired electron and 90% of the atoms' spin on two O, it has 3 O at 2.05 to 2.28 Å, where Mo had 4 O at 1.74 to 1.82 Å (of which 1 O is now 3.05 Å away), and lies 0.4 Å off the site, and one O atom has moved 3.0 Å off its site, and two O have formed a bond of 1.33 Å. At a charge of +2, with one unpaired electron and 89% of the atoms' spin on two O, it has 3 O at 2.04 to 2.30 Å, where Mo had 4 O at 1.74 to 1.82 Å (of which 1 O is now 3.13 Å away), and lies 0.3 Å off the site, and one O atom has moved 3.2 Å off its site, and two O have formed a bond of 1.32 Å. At a charge of +3, with two unpaired electrons and 90% of the atoms' spin on two O, it has 3 O at 2.01 to 2.23 Å, where Mo had 4 O at 1.74 to 1.82 Å (of which 2 O are now 2.64 to 3.17 Å away), and lies 0.6 Å off the site, and one O atom has moved 3.0 Å off its site, and two O have formed a bond of 1.23 Å.", "At a charge of +1 it or the atoms near it can rearrange, but the best such structure that was found misses being stable by 0.35 eV where it comes nearest: it has 3 O at 2.06 to 2.19 Å, where Mo had 4 O at 1.74 to 1.82 Å (of which 1 O is now 3.08 Å away), and lies 0.3 Å off the site, and one O atom has moved 3.0 Å off its site, and two O have formed a bond of 1.42 Å.", "At a charge of 0 the defect can capture an electron from the conduction-band bottom, which frees 3.02 eV. The atoms then rearrange, by 22.2 amu^½ Å in mass-weighted distance, and give 2.04 eV to phonons, so the emission peaks at 0.99 eV. Of that relaxation, 0.32 eV is the correction for the cell's size, mostly for the ions' polarisation beyond it. The motion and its forces are only those within the cell. An atom moves by 1.5 Å or more, so that distance is too long if a like site lies nearer. By the forces that set off that motion, the phonons' mean energy is 55 meV, and so the Huang–Rhys factor is 37. That makes the band 0.79 eV wide at half its height in the cold, and 0.89 eV at 300 K. The two states' parabolas cross 0.12 eV up, which is the classical barrier to capture without light. Any error in HSE06's gap passes into these energies. One pair of parabolas doesn't describe so long a move, so the phonons' energy, the Huang–Rhys factor and the barrier can't be trusted. The electron is taken from its band's edge, though by this method it first traps itself in this crystal, by 0.87 eV, which would lower the zero-phonon line by as much. In our tests in GaN, this method's emission peaks were 0.15 to 0.9 eV too low.", "The closed shell at a charge of +1 came out unstable beside a stable open one, from whose structure it wasn't started. So a lower form or spin of it may have been missed, and its energy and levels aren't settled. A separate search, for the crystal's doping limits, found this defect lower, with a formation energy at the valence-band top of 8.37 eV at a charge of −2 and 12.05 eV at −3 (for a charged state, that is VASP's energy plus the two codes' difference in this study), though perhaps on another site. So a stable charge or a level may be missing or wrong here.", "These numbers aren't settled, and are only for information. The charges that came out stable are +3, +2, 0 and −1. With the Fermi level at the valence-band top, the formation energy came out at 2.90 eV at a charge of +1. Counted from the valence-band top, the runs put the level (+2/0) at 1.14 eV.", "O₂ is taken as no richer than at 1000 K and 1 bar, and all else is at 0 K. The supercell's shape and volume were held, and the strain around this Bi reaches its images, so the formation energies may be too high or too low.", "By this method, the last hole at a charge of +3 is bound hardly more deeply, if at all, than one that traps itself in the perfect crystal, which gains 0.84 eV with its self-interaction avoided. So it may belong or pass to the host, and that charge may not be stable. No charge more negative than −1 was calculated, so any level at which this Bi takes electrons into its own s shell is missing. Each charge's spin was chosen at a k-point that splits degenerate levels, and in PBEsol unless another came close there, so a higher one may be the true one. Only the nearest neighbours are listed, so longer bonds may be left out. In such a compound of Bi and Mo, HSE06's gap may be too wide as well as too narrow, and the levels' depths err with it. The edges' error also passes into the formation energies of charged states, and of those with a shallow or localised carrier.", "The remaining notes are on the crystal's structure and ground state.", "The ground state's band edges weren't searched for again with spin–orbit coupling, so its gap with that may be too wide.", "Without spin–orbit coupling, a wide gap in r²SCAN of an oxide of Bi is typically within about 10% of the measured edge of absorption."]}, "run_times": {"this_property": ["Our DFT code, r²SCAN single point (52 atoms, 10 k-points): 12 s on 16 vCPUs (AMD EPYC).", "Our DFT code, HSE06 single point with band energies (52 atoms, 6 k-points, bands at 1 k-point): 6.3 min on 32 vCPUs (Intel Xeon).", "Our DFT code, r²SCAN single point with band energies (52 atoms, 20 k-points, bands at 4 k-points): 53 s on 16 vCPUs (Intel Xeon).", "Our DFT code, r²SCAN DFPT Γ-point phonons, permittivity and Born charges with their ground state (52 atoms, 10 k-points, further k-points of its own for the field's response): 4.5 min on 16 vCPUs (AMD EPYC).", "pydefect, finite-size charge corrections, 24 runs: 2 to 3 s each on 4 vCPUs, summing to 58 s.", "Our DFT code, r²SCAN single point, 6 runs (104 atoms, 1 k-point): from 79 s (charged cell) to 6.9 min (spin-polarised) on 4 vCPUs (Intel Xeon), summing to 17 min.", "Its runs, timed or not, include those on the perfect crystal, and any on an element, but not those behind its hull of competing phases."]}}